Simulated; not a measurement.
{"formula": "CuSbOSe", "space_group": "Aem2", "property": "surface energy and band edges", "of": {"face": "(1 1 1)", "terminations": ["half a plane of Se, with CuO at 0.74 Å beneath it as cut", "half a plane of Se, with Se at 0.59 Å and CuO at 1.09 Å beneath it as cut"]}, "method": {"name": "r²SCAN on a slab", "program": "dft"}, "notes": ["The cut leaves half of one plane on each side, and a face that ends in a whole plane can have very different values.", "The slab's two sides differ, so its energy and stress are their means, and any pair of numbers is in the order of the terminations.", "The slab is bare and stoichiometric. A learned potential (PET-OMat) chose its cut.", "The values leave out spin–orbit coupling.", "The remaining notes are on the crystal's structure and ground state.", "r²SCAN puts Cu's and Ag's filled d levels too high, so such a compound's gap is typically 0.6 to 1.1 eV too narrow, and can close."], "caution": "Some of these results are doubtful; see the notes after them.", "structure": {"cell": {"a": 8.858, "b": 5.559, "c": 5.834}, "sites": [["Cu", "4a", 0, 0, 0], ["Sb", "4c", 0.3662, 0.25, 0.1527], ["O", "4b", 0.5, 0, 0.5019], ["Se", "4c", 0.1693, 0.25, 0.7833]], "relaxed_in": "r²SCAN", "starting_structure": "a calculated one from the Open Quantum Materials Database", "slab": {"atoms": 80, "thickness_A": 18.3, "surface_cell": {"a": 8.06, "b": 9.73, "gamma": 88.9}}}, "values": {"mean_surface_energy_J_per_m2": null, "ionisation_energy_eV": null, "electron_affinity_eV": null}, "ground_state": {"method": "r²SCAN", "program": "dft", "energy_above_hull_meV_per_atom": 73, "magnetic_order": "none"}, "notes_on_the_results": {"notes": ["As cut, the slab has an electric field inside, from a polar cut or from charge that passes between its sides, and it wasn't relaxed. Another termination of this face needn't have one. Such a field tilts a slab's levels, and makes its energy depend on its thickness. So its figures are unreliable, and none is given as a value.", "The cut breaks 7.7 Cu–Se (2.40 to 2.63 Å), 2.6 Sb–O (2.03 Å) and 1.3 Sb–Se (2.77 Å) bonds per nm², besides 5.1 Cu–Cu (2.78 to 2.92 Å), 5.1 Sb–Se (3.37 Å) and 2.6 Sb–O (2.74 Å) contacts, for the two new faces together."], "on_the_method": {"known_error": "None applies, since it gives no value."}}, "run_times": {"this_property": ["The learned potential PET-OMat, first guess at the structure, which DFT may not use (8 atoms): 11 s on 4 vCPUs (AMD EPYC).", "The learned potential PET-OMat, screening and relaxations of candidate slabs, 6 runs (at most 128 atoms): from 76 s (1 face) to 6.5 min (12 faces) on 16 vCPUs, summing to 17 min.", "r²SCAN single point, 26 runs: from 18 s (16 atoms, 144 k-points) to 8.9 min (80 atoms, 42 k-points, cell with vacuum) on 16 vCPUs, summing to 53 min.", "r²SCAN single point, 8 runs: from 20 s (8 atoms, 225 k-points) to 68 s (16 atoms, 120 k-points) on 4 vCPUs (Intel Xeon), summing to 4.5 min.", "r²SCAN relaxation in a fixed cell, 2 runs (12 k-points, cell with vacuum): 47 s (40 atoms, 9 steps) and 1.9 min (64 atoms, 7 steps) on 16 vCPUs.", "r²SCAN single point with band energies (64 atoms, 15 k-points, bands at 18 k-points, cell with vacuum): 2.2 min on 16 vCPUs (AMD EPYC).", "r²SCAN single point with band energies, 2 runs (8 atoms, bands at 1 k-point): 11 s (128 k-points) and 12 s (147 k-points) on 4 vCPUs (Intel Xeon).", "HSE06 single point with band energies (8 atoms, 147 k-points, bands at 4 k-points): 53 s on 16 vCPUs (AMD EPYC).", "HSE06 single point (40 atoms, 6 k-points, cell with vacuum): 94 s on 16 vCPUs (AMD EPYC).", "Together these used 21 vCPU-hours.", "These runs were for 9 cuts of its faces together."]}}